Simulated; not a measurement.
{"formula": "Mn3Pd3Pt2", "space_group": "Cmmm", "property": "magnetic moments under pressure", "method": {"name": "r²SCAN, from cells of slightly less and more volume with the shape and atoms relaxed, at 0 K", "program": "dft", "known_error": "In our tests of r²SCAN on three strongly magnetic metals, the net moment's fall with pressure was within 12% of the measured one in two of them, but three times too small in YFe₂, and in 29 crystals whose d ln m/d ln V was 1 or more, another meta-GGA found no magnetic order in half, and typically differed by a factor of two in the rest."}, "notes": ["r²SCAN can give V, Cr or Mn moments that are too large, or that the real metal lacks, and may then make it far too soft. In one test, on ten metals in which a third or more of the atoms were of those elements and had at least 1 μB, three bulk moduli were 24 to 43% below the measured ones, and the rest within 18%.", "The values leave out spin–orbit coupling.", "The remaining notes are on the crystal's structure and ground state.", "r²SCAN can give a metal moments that are too large, or that the real one lacks, and can choose the wrong order.", "r²SCAN's large moments on Mn made several metals' volumes over 5% too large in our tests."], "values": {"log_moment_slope_with_log_volume": 0.37, "hydrostatic_bulk_modulus_GPa": 167}, "structure": {"cell": {"a": 7.539, "b": 7.908, "c": 3.972}, "sites": [["Mn", "2a", 0, 0, 0], ["Mn", "4j", 0, 0.2642, 0.5], ["Pd", "2b", 0.5, 0, 0], ["Pd", "4e", 0.25, 0.25, 0], ["Pt", "4h", 0.2346, 0, 0.5]], "relaxed_in": "r²SCAN", "starting_structure": "a calculated one from the Open Quantum Materials Database"}, "ground_state": {"method": "r²SCAN", "program": "dft", "energy_above_hull_meV_per_atom": 6, "magnetic_order": "ferrimagnetic"}, "notes_on_the_results": {"notes": ["With 2% less and more volume (steps of 0.02 in ln V), and the shape and atoms relaxed, in the same magnetic order, the pressure changes by +3.50 and −3.16 GPa, which is a bulk modulus of 167 GPa. Each 1% of volume changes a by 0.25%, b by 0.35% and c by 0.40%.", "The integral of the spin density's size, which is 1.68 μB per atom, changes by −0.76% when squeezed and by +0.73% when stretched, so d ln m/d ln V is 0.37. The net moment changes by −0.020 and +0.021 μB per formula unit."]}, "run_times": {"this_property": ["r²SCAN relaxation in a fixed cell, 6 runs (8 atoms, 800 k-points, spin-polarised): from 17 s (2 steps) to 27 s (4 steps) on 16 vCPUs (AMD EPYC), summing to 2.0 min."]}}